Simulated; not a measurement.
{"material": "amorphous Ni₅₉Al₂₂Nb₁₂W₇", "nominal_atomic_percent": {"Al": 22.0, "Nb": 12.0, "Ni": 59.0, "W": 7.0}, "how_its_cells_were_made": "The learned potential PET-MAD-S 1.6 cooled 6 melts of about 100 atoms (starting temperature 2000 to 2300 K) at 22 to 25 K/ps, with its pressure corrected to DFT's, to 45% of their starting temperature, and then to 300 K in a few ps. VASP, in r²SCAN at one k-point, without spin, then relaxed each glass's atoms and volume at 0 K. So fast a quench leaves more disorder than a real glass has, and the composition may really crystallise or unmix.", "cell": "Number 6 of 6. One cell's values scatter about the glass's.", "atoms_in_the_cell": {"Al": 22, "Nb": 12, "Ni": 59, "W": 7}, "structure": {"method": "A learned potential's quench, relaxed in r²SCAN by VASP.", "cubic_cell_side_angstrom": 10.784, "positions_angstrom": {"Al": [[4.69, 9.99, 6.14], [2.7, 1.76, 1.18], [10.35, 8.08, 6.72], [0.2, 7.51, 9.48], [6.08, 5.48, 1.87], [10.63, 4.96, 3.43], [8.07, 0.12, 8.63], [1.44, 8.61, 4.26], [3.89, 4.91, 3.35], [9.24, 3.26, 10.77], [5.32, 1.92, 0.07], [7.7, 8.96, 0.74], [2.8, 4.09, 10.53], [0.71, 2.43, 2.97], [2.83, 4.53, 7.94], [3.52, 7.15, 8.29], [7.33, 6.26, 7.03], [10.09, 9.51, 2.19], [8.0, 4.44, 3.68], [0.26, 4.27, 6.56], [3.36, 10.72, 3.1], [5.07, 8.09, 10.76]], "Nb": [[1.28, 0.08, 9.89], [8.19, 7.14, 2.88], [6.42, 3.32, 6.85], [8.36, 8.1, 8.97], [5.24, 0.9, 8.25], [4.23, 7.93, 4.05], [6.92, 4.67, 9.72], [9.25, 0.72, 4.11], [3.2, 2.18, 6.55], [7.15, 8.69, 5.22], [1.44, 7.74, 1.29], [0.29, 5.23, 0.72]], "Ni": [[2.16, 6.28, 9.99], [2.08, 4.08, 2.05], [0.99, 1.96, 5.39], [7.19, 6.78, 0.2], [7.76, 9.79, 3.0], [4.89, 3.4, 8.89], [4.65, 5.67, 10.06], [4.79, 1.72, 2.44], [2.72, 8.56, 6.26], [7.06, 1.43, 2.91], [8.9, 6.57, 5.16], [0.56, 4.6, 9.06], [6.93, 0.63, 6.36], [5.1, 5.38, 7.44], [9.67, 6.05, 7.63], [5.72, 10.49, 4.08], [5.97, 7.95, 2.31], [2.03, 6.36, 3.31], [9.91, 3.15, 4.68], [9.19, 2.78, 2.35], [4.44, 9.26, 8.56], [6.64, 9.31, 7.61], [9.72, 9.83, 10.64], [10.24, 9.94, 8.41], [5.16, 1.68, 5.13], [9.08, 3.67, 8.41], [5.84, 3.54, 3.57], [7.03, 3.2, 1.19], [3.03, 2.3, 3.88], [3.69, 8.82, 1.73], [1.72, 10.16, 1.42], [10.59, 7.24, 3.05], [1.34, 6.43, 7.55], [6.28, 10.3, 10.0], [10.6, 0.93, 1.29], [8.82, 10.0, 6.49], [3.08, 1.91, 9.45], [6.03, 7.25, 8.79], [3.92, 10.67, 10.63], [7.62, 2.42, 4.93], [9.61, 7.46, 0.7], [1.56, 8.89, 8.16], [5.15, 7.67, 6.57], [4.35, 4.05, 5.52], [0.86, 2.71, 10.74], [9.75, 8.95, 4.53], [4.54, 3.84, 1.28], [9.81, 1.35, 9.58], [0.83, 0.08, 3.63], [2.71, 0.09, 5.26], [3.58, 6.32, 1.33], [7.25, 2.18, 9.48], [1.82, 4.23, 4.67], [8.53, 4.36, 6.15], [9.16, 5.7, 9.85], [0.58, 6.43, 5.28], [8.61, 5.16, 1.39], [2.78, 0.1, 7.79], [2.7, 8.67, 10.21]], "W": [[0.94, 2.21, 8.15], [0.51, 10.61, 6.3], [8.11, 0.81, 0.81], [6.05, 6.09, 4.63], [3.14, 6.18, 5.68], [9.42, 1.74, 6.87], [5.7, 10.37, 1.63]]}}, "density": {"method": "The volume that VASP's r²SCAN gave after the learned potential's quench.", "known_error": "Against 31 measured amorphous metals it was 3% high on average, and its root-mean-square error in a change was 9%.", "g_per_cm3": 8.55}, "resistivity": {"method": "Calculated by the Kubo–Greenwood formula, in r²SCAN without spin, by our plane-wave PAW DFT code, at 500 eV on a shifted 3×3×3 mesh. The formula's delta function is broadened to a half-width of 0.1 eV at 1/e of its height. The conductivity is averaged over the axes. The structure is VASP's relaxed one, with no thermal motion, so the temperature enters only by the Fermi function. Spin–orbit coupling, localisation beyond the cell, and a real sample's impurities, voids and surfaces are left out.", "known_error": "It narrowly missed our bar on 93 measured amorphous metals with under 40% of Mn, Fe and Co. It was about 10% low on average, and the root-mean-square error of the logarithm was 26% (32% among films), against 53% for one constant. By a split made afterwards, the 71 that are based on transition metals give 21% against 28%, with 83% of clearly different pairs in the right order, where our bar is 85%. All ten that measure over 300 µΩ cm came out at 0.4 to 0.7 of that. Only one of the 93 held nitrogen, and none was a boride or phosphide of an early transition metal.", "at_300_k_microohm_cm": 145.0, "at_other_broadenings_microohm_cm": {"0.05 eV": 151.0, "0.2 eV": 148.0, "0.4 eV": 151.0}, "notes_on_the_results": {"cautions": ["Among the checked alloys that were calculated at 100 to 200 µΩ cm, one constant did as well as this method (22%), so a small difference from another such alloy may not be real."]}}, "density_of_states": {"method": "Our sums over the same levels, in r²SCAN without spin, by our plane-wave PAW DFT code, each broadened by exp(−x²/s²) with s = 0.15 eV, and counting both spins.", "known_error": "It wasn't checked against measurements. A measured Sommerfeld coefficient is larger than the bare one, by the electrons' coupling to vibrations and spins.", "at_the_fermi_level_per_ev_and_atom": 0.71}, "run_times": ["r²SCAN ground state and Kubo–Greenwood sums in our DFT code (100 atoms): 184 s on 16 vCPUs (AMD EPYC)."]}